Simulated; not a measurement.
{"title": "Y in place of Ga, by its depth in H-covered GaN(0001)-2×2 with N adatoms", "sort": "surface segregation", "process": "epitaxy on GaN from the vapour, or its doping, pretreatment or contamination", "equation": "Y (deep) + Ga (shallow) → Y (shallow) + Ga (deep)", "surface": "H-covered GaN(0001)-2×2 with N adatoms: the face that ends in Ga, with one adatom over a hollow and one rest atom in each 2×2 unit. Each dangling bond bears H.", "series": [{"series": "surface segregation, as the dopant changes (its sublattice: cation sites; crystal: GaN; face: (0001)-2×2 with N adatoms; cover: H)", "what_changes": "the dopant", "here": "Y"}, {"series": "surface segregation, as the face changes (dopant: Y; its sublattice: cation sites; crystal: GaN; cover: H)", "what_changes": "the face", "here": "(0001)-2×2 with N adatoms"}, {"series": "surface segregation, as the crystal changes (dopant: Y; its sublattice: cation sites; face: (0001)-2×2 with N adatoms; cover: H)", "what_changes": "the crystal", "here": "GaN"}], "method": {"slab": "The slab has 10 atomic layers, and was built at the bulk's r²SCAN+rVV10 lattice constants. Its lowest two layers are held, as is the underside's ending of H on three dangling bonds in four and BF₃ on the fourth. The top's reconstruction and cover were chosen, and weren't tested against others. The dopant was relaxed from the lattice's sites. No other form, such as an interstitial, was searched for. For this record DFT relaxed all but the 45 held atoms of the slab's 150 (Ga₅₉YB₃N₆₃H₁₅F₉), in a periodic cell of 11.01 by 11.01 Å at 120° (1.05 nm²) that is 27.5 Å high.", "dft": "Plane-wave PAW DFT in our DFT code, with a cutoff of 570 eV (around which the plane waves fade out), a 2×2 mesh of k-points shifted from Γ by 0.5 and 0.5 of a step, Gaussian smearing of 0.02 eV and a dipole correction. Structures were converged on r²SCAN+rVV10's own forces, to 0.03 eV/Å unless a doubt says otherwise, by our optimiser, in which a learned potential only chooses the next point. Each energy is then a single point with a search for lower electronic states, magnetic ones included. The values in HSE06-D3(BJ), rev-vdW-DF2, RPBE and ωB97M-V are such single points on r²SCAN+rVV10's structures, and not those methods' own minima or saddles. RPBE has no dispersion term, so can put a state that dispersion binds, as it does a large adsorbed molecule, far too high.", "search": "Each slab was relaxed by DFT from the built lattice, with no search for rebuilt forms, so a lower form may exist."}, "known_errors": ["This sort of step missed our check against measurements. Against 6 measured segregation enthalpies on Si(001) and Ge(001), r²SCAN+rVV10 was off by 0.29 eV on average (53% of their mean size), and too low in 4. On the same structures the error was 0.30 eV (53%) in HSE06-D3(BJ), 0.26 eV (47%) in rev-vdW-DF2, 0.28 eV (51%) in RPBE. Of 9 differences over 0.3 eV between those cases, r²SCAN+rVV10 had the right sign in 8, and was off by 0.39 eV (72%) on average. The references are all one laboratory's, from growth that may not have reached equilibrium, and no compound was checked.", "On our structures, mostly of non-metals, VASP's single points repeated 133 of r²SCAN+rVV10's barriers to 0.008 eV on average (1% of their mean size), and 159 reaction energies to 0.012 eV (1%). A finer k-mesh moved such values by under 0.01 eV on average (under 1%), and by 0.17 eV at most.", "Segregation energies can depend more on the k-mesh than that average, where the dopant gives a carrier. A dopant can also give its carrier to the surface's own states, and its energy then needn't have levelled off by the deep reference's layer.", "Energies are electronic ones, extrapolated to no smearing, with no zero-point, thermal or entropy terms and no spin–orbit coupling. They hold for this slab and coverage, and the slab's size wasn't varied for this case."], "values": [{"quantity": "segregation energy to the top atomic layer (a covered site)", "definition": "The neutral slab's energy with the Y atom there, less that with it in the fifth atomic layer, so it's negative where the shallower site is favoured. There is one Y atom to 105 Å² of the face, so neither state is the dilute bulk's. Where a layer has several such sites, the lowest counts. In a covered site the Y atom starts bonded to that site's H.", "eV": {"r²SCAN+rVV10": 0.38, "HSE06-D3(BJ)": 0.48, "rev-vdW-DF2": 0.37, "RPBE": 0.33, "ωB97M-V": 0.32}, "agreement": "The slab's 4 methods with dispersion agree on the sign, and span 0.16 eV, or 42% of r²SCAN+rVV10's value. RPBE, without dispersion, has the same sign as r²SCAN+rVV10."}, {"quantity": "segregation energy to the top atomic layer (a site that bears an adatom)", "definition": "As for the value before, at this site.", "eV": {"r²SCAN+rVV10": -1.63, "HSE06-D3(BJ)": -1.55, "rev-vdW-DF2": -1.43, "RPBE": -1.43, "ωB97M-V": -1.79}, "agreement": "The slab's 4 methods with dispersion agree on the sign, and span 0.36 eV, or 22% of r²SCAN+rVV10's value. RPBE, without dispersion, has the same sign as r²SCAN+rVV10."}, {"quantity": "segregation energy to the third atomic layer", "definition": "As for the value before, at this site.", "eV": {"r²SCAN+rVV10": -1.38, "HSE06-D3(BJ)": -1.31, "rev-vdW-DF2": -1.31, "RPBE": -1.39, "ωB97M-V": -1.46}, "agreement": "The slab's 4 methods with dispersion agree on the sign, and span 0.15 eV, or 11% of r²SCAN+rVV10's value. RPBE, without dispersion, has the same sign as r²SCAN+rVV10."}], "states": {"about": "All of these are r²SCAN+rVV10's, unless a key names another method. An atom's number is its place in the cell, and a bonded neighbour is any atom within about 1.3 times the sum of the covalent radii, which at a saddle can be a mere contact. A slab's gap and edges are those of the whole thin slab at its k-points, surface states and underside included, so they aren't the material's own. Those points omit Γ, so they can overstate even the slab's gap, and serve only to compare states. The dipole is the whole cell's, and is positive where its positive end is on top.", "each": [{"state": "Y in the top atomic layer (a covered site)", "formula": "Ga₅₉YB₃N₆₃H₁₅F₉", "forms_relaxed_by_dft": 1, "bonded_neighbours_Å": {"Y3": "H150 2.08, N15 2.20, N17 2.20, N13 2.20"}, "bader_charges_e": {"Y3": 2.01}, "gap_eV": {"r²SCAN+rVV10": 2.08, "HSE06-D3(BJ)": 2.9}, "band_edges_from_the_vacuum_eV": {"r²SCAN+rVV10": {"highest_filled": -5.55, "lowest_empty": -3.47}, "HSE06-D3(BJ)": {"highest_filled": -6.0, "lowest_empty": -3.1}}, "dipole_e_Å": 1.19, "positions_Å": "Y3 0.92 1.59 19.38; N13 1.87 -0.05 18.27; N15 -0.98 1.59 18.27; N17 1.86 3.23 18.27; H150 0.91 1.59 21.46"}, {"state": "Y in the top atomic layer (a site that bears an adatom)", "formula": "Ga₅₉YB₃N₆₃H₁₅F₉", "forms_relaxed_by_dft": 1, "bonded_neighbours_Å": {"Y6": "N17 2.21, N20 2.21, N143 2.32, N16 2.33"}, "bader_charges_e": {"Y6": 2.08}, "gap_eV": {"r²SCAN+rVV10": 2.73, "HSE06-D3(BJ)": 3.59}, "band_edges_from_the_vacuum_eV": {"r²SCAN+rVV10": {"highest_filled": -5.19, "lowest_empty": -2.46}, "HSE06-D3(BJ)": {"highest_filled": -5.69, "lowest_empty": -2.09}}, "dipole_e_Å": 1.71, "positions_Å": "Y6 3.60 3.29 19.55; N16 4.68 1.43 18.66; N17 1.77 3.21 18.32; N20 4.59 4.84 18.32; N143 2.53 5.14 20.44"}, {"state": "Y in the third atomic layer", "formula": "Ga₅₉YB₃N₆₃H₁₅F₉", "forms_relaxed_by_dft": 2, "bonded_neighbours_Å": {"Y28": "N42 2.21, N37 2.21, N40 2.21, N16 2.43"}, "bader_charges_e": {"Y28": 2.03}, "gap_eV": {"r²SCAN+rVV10": 2.77, "HSE06-D3(BJ)": 3.6}, "band_edges_from_the_vacuum_eV": {"r²SCAN+rVV10": {"highest_filled": -5.48, "lowest_empty": -2.71}, "HSE06-D3(BJ)": {"highest_filled": -5.94, "lowest_empty": -2.34}}, "dipole_e_Å": 1.61, "positions_Å": "N16 4.59 1.59 19.23; Y28 4.59 1.59 16.80; N37 3.62 -0.08 15.72; N40 6.52 1.59 15.72; N42 3.62 3.26 15.72"}, {"state": "Y in the fifth atomic layer", "formula": "Ga₅₉YB₃N₆₃H₁₅F₉", "forms_relaxed_by_dft": 2, "bonded_neighbours_Å": {"Y54": "N64 2.17, N68 2.18, N65 2.18, N42 2.20"}, "bader_charges_e": {"Y54": 1.99}, "gap_eV": {"r²SCAN+rVV10": 2.73, "HSE06-D3(BJ)": 3.57}, "band_edges_from_the_vacuum_eV": {"r²SCAN+rVV10": {"highest_filled": -5.56, "lowest_empty": -2.83}, "HSE06-D3(BJ)": {"highest_filled": -6.02, "lowest_empty": -2.46}}, "dipole_e_Å": 1.56, "positions_Å": "N42 3.69 3.15 16.07; Y54 3.68 3.16 13.87; N64 4.69 1.40 13.10; N65 1.63 3.19 13.11; N68 4.68 4.95 13.11"}]}, "run_times": ["r²SCAN+rVV10 relaxation in our DFT code, with the learned potential PET-MAD choosing the steps, 6 runs (150 atoms): 107 to 279 s each on 16 vCPUs (AMD EPYC, Intel Xeon).", "r²SCAN+rVV10 single point in our DFT code, with a search for lower electronic states, 6 runs (150 atoms): 209 to 658 s each on 16 vCPUs (AMD EPYC, Intel Xeon).", "rev-vdW-DF2 single point in our DFT code, with a search for lower electronic states, 4 runs (150 atoms): 164 to 694 s each on 16 vCPUs (Intel Xeon).", "RPBE single point in our DFT code, with a search for lower electronic states, 4 runs (150 atoms): 147 to 376 s each on 16 vCPUs (AMD EPYC, AMD EPYC 9755, Intel Xeon).", "HSE06-D3(BJ) single point in our DFT code, with a search for lower electronic states, 3 runs (150 atoms): 956 to 1,152 s each on 16 vCPUs (AMD EPYC).", "ωB97M-V single point in our DFT code, with a search for lower electronic states, 4 runs (150 atoms): 66 to 80 s each on one H100.", "a run of our DFT code that needed more memory, 2 runs (150 atoms): 980 to 2,116 s each on 16 vCPUs (AMD EPYC, Intel Xeon).", "HSE06-D3(BJ) single point in our DFT code, with a search for lower electronic states (150 atoms): 32 s on one H100."]}